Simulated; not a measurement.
{"formula": "PuGa4", "space_group": "Imma", "property": "orbital make-up of the electronic states", "method": {"name": "r²SCAN, with Löwdin's projections of the states", "program": "our DFT code", "known_error": "In our tests on 61 crystals, our DFT code and VASP agreed within 0.05 eV on a centre and 1 point on a share nine times in ten, but another choice of orbitals often changes a share by 10 to 60% of itself, and typically moves a centre by 0.1 eV, or by 0.3 for an early metal's d and 0.7 for a metal's p."}, "notes": ["Our DFT code projects the states on free atoms' orbitals, made orthogonal by Löwdin's method, and our own script averages over energy, so counts and shares are approximate.", "A shell's centre is the mean energy of the middle 80% of its filled states, over all its element's atoms, and its marks are the means around their 10% and 90% points. Its count includes its share of the bonds, so a formally empty shell has one too.", "Energies are from the Fermi level, and states are counted down to −12 eV, or −17 for Pu 6d, Ga 4s and Ga 4p. A shell may have gaps between its marks, so its centre is a mean and needn't be a level. Weight in a distant band can pull a mark far out, and the centre too.", "In reality the 5f states of Pu are much changed by spin–orbit coupling and by correlation, which are left out, so their figures are only a rough guide.", "Densities of states are of both spins, and are converged to about 5%, except beside narrow peaks and in dips. Those at the Fermi level are averaged over about 0.1 eV, so beside a steep edge they take in its tail.", "The rest of the states lies in shells that aren't named, such as most elements' outer s, or in no orbital, as between the atoms. Most metals' empty p shells aren't projected on, so their neighbours' counts and shares take in part of that weight.", "The d shell of Pu is wide enough to take in part of the neighbours' states, so its weight in the filled states and at the Fermi level can be too high.", "The remaining notes are on the crystal's structure and ground state.", "A partly filled 5f shell has several states in r²SCAN, and a calculation can end in one that is up to 0.1 eV per atom above the lowest, with another gap and another ranking of the magnetic orders. In our tests, r²SCAN's volumes for metals with moments on plutonium ran from 6% too small to 10% too large.", "The ground state's moments on plutonium are the spins alone, without the orbital moments that spin–orbit coupling brings. The real moments on plutonium, and their order, may be quite different, and in many such metals they vanish.", "DFT can miss strong correlation in the 5f bands of plutonium, so the real states at the Fermi level may be quite different.", "r²SCAN can give a metal moments that are too large, or that the real one lacks, and can choose the wrong order."], "caution": "The crystal's structure or ground state is in some doubt; see the notes after the results.", "structure": {"cell": {"a": 4.369, "b": 6.338, "c": 13.625}, "sites": [["Pu", "4e", 0, 0.25, 0.3848], ["Ga", "4a", 0, 0, 0], ["Ga", "4e", 0, 0.25, 0.6071], ["Ga", "8h", 0, 0.0382, 0.8017]], "relaxed_in": "r²SCAN", "starting_structure": "a measured one from the Crystallography Open Database"}, "values": {"filled_shells": {"Pu 6d": {"electrons_per_atom": 2.8, "centre_eV": -3.09, "lower_mark_eV": -7.6, "upper_mark_eV": -0.6}, "Pu 5f": {"electrons_per_atom": 5.4, "centre_eV": -0.81, "lower_mark_eV": -1.7, "upper_mark_eV": -0.2}, "Ga 4s": {"electrons_per_atom": 1.0, "centre_eV": -5.94, "lower_mark_eV": -9.7, "upper_mark_eV": -2.1}, "Ga 4p": {"electrons_per_atom": 1.8, "centre_eV": -3.42, "lower_mark_eV": -8.4, "upper_mark_eV": -0.7}}, "states_at_the_fermi_level_per_eV_per_atom": 0.47, "mean_states_per_eV_per_atom_in_ranges_from_the_fermi_level": {"−1.5 to 0 eV": 1.07, "−0.3 to 0 eV": 0.79, "0 to 0.3 eV": 0.51, "0 to 1.5 eV": 0.53}, "shares_at_the_fermi_level_percent": {"Pu 5f": 56, "Ga 4p": 25, "Pu 6d": 11, "Ga 4s": 6, "the rest": 1}, "states_at_the_fermi_level_per_eV_per_atom_of_its_element": {"Pu 6d": 0.26, "Pu 5f": 1.33, "Ga 4s": 0.036, "Ga 4p": 0.15}}, "ground_state": {"method": "r²SCAN", "program": "our DFT code", "energy_above_hull_meV_per_atom": 19, "magnetic_order": "antiferromagnetic"}, "notes_on_the_results": {"notes": ["Within 1.5 eV of the Fermi level the density of states, per eV and atom and averaged over about 0.1 eV, is highest (1.29) at −1.10 eV. It stays above half of that from −1.83 to −0.08 eV, which reaches beyond those 1.5 eV. Within 1.5 eV of the Fermi level it is lowest (0.43) at +1.00 eV.", "The remaining notes are on the crystal's structure and ground state.", "In its magnetic order, a distortion strains the crystal by up to 0.2%, which is averaged out in the structure that is given.", "Spin–orbit coupling takes the ground state's density of states at the Fermi level from 0.47 to 0.60 per eV per atom."]}, "run_times": {"this_property": ["Our DFT code, r²SCAN single point with density of states (20 atoms, 9×9×9 k-mesh, 16×16×16 k-mesh for the density of states, spin-polarised): 9.1 min on 16 vCPUs (AMD EPYC)."]}}